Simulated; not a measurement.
{"formula": "MgIn2S4", "space_group": "Imma", "property": "the elastic constants, and the bulk, shear and Young's moduli, in HSE06+D3", "method": {"name": "small strains in HSE06, starting from the crystal as relaxed in HSE06+D3", "program": "dft", "run_in": "HSE06+D3", "as_run": ["The DFT code strained the relaxed crystal in HSE06+D3. Its stresses are corrected for a coarse k-mesh by runs of r²SCAN+rVV10."], "by_quantity": ["elastic constant C₁₁, elastic constant C₁₂, elastic constant C₁₃, elastic constant C₃₃, elastic constant C₄₄, elastic constant C₆₆: HSE06+D3; in the model cell's axes, which needn't be the real crystal's"], "in_general": "The crystal is relaxed in HSE06, with D3 dispersion if its ground state is in HSE06+D3 or has layers, chains or molecules, and strained slightly along each independent direction, in its magnetic order. Each cell's atoms are relaxed on a coarse k-mesh, and r²SCAN's change of stress on a fine one corrects for that, except in magnetic, correlated or nearly gapless insulators. The moduli are Hill's means at 0 K. The DFT code relaxes the crystal and each strained cell's atoms, and gives the stresses. Our own scripts combine them and fit the constants.", "caveats": ["The real crystal is a cubic spinel that is mostly inverse, with Mg and In mixed on the octahedral sites. This is an ordered model of the wholly inverse one, in Imma, whose a and b axes lie at 45° to the cube's."]}, "notes": ["The DFT code strained the relaxed crystal in HSE06+D3. Its stresses are corrected for a coarse k-mesh by runs of r²SCAN+rVV10."], "values": {"bulk_modulus_in_HSE06+D3_in_GPa": 82, "shear_modulus_in_HSE06+D3_in_GPa": 30, "Young's_modulus_in_HSE06+D3_in_GPa": 79}, "structure": {"cell": {"a": 7.559, "b": 7.475, "c": 10.578}, "sites": [["Mg", "4a", 0, 0, 0], ["In", "4c", 0.25, 0.25, 0.25], ["In", "4e", 0, 0.25, 0.6154], ["S", "8h", 0, 0.0117, 0.2415], ["S", "8i", 0.2277, 0.25, 0.0077]], "relaxed_in": "HSE06+D3", "starting_structure": "a guess, made by putting its elements into the structure of NiFe2O4 from the Materials Project"}, "notes_on_the_results": {"notes": ["Elastic constants in GPa (atoms relaxed under strains of about 1%, x along a and y in the plane of a and b): C₁₁ = 139, C₁₂ = 43.3, C₁₃ = 71.7, C₂₂ = 126, C₂₃ = 70.6, C₃₃ = 104, C₄₄ = 43.4, C₅₅ = 45.8, C₆₆ = 16.0.", "A polycrystal, by Hill's mean: bulk modulus 82.1 GPa, shear modulus 29.7 GPa, Young's modulus 79.5 GPa, Poisson's ratio 0.34.", "Held at HSE06+D3's lattice and not its own, and with its atoms relaxed, r²SCAN+rVV10 gives a bulk modulus of 87.9 GPa and a shear modulus of 28.3 GPa."]}, "run_times": {"this_calculation": ["r²SCAN+rVV10 relaxation in a fixed cell for the elastic constants, 7 runs (14 atoms, 72 k-points, 4 steps): 8 to 15 s each on 16 vCPUs (AMD EPYC), summing to 81 s.", "HSE06+D3 relaxation in a fixed cell for the elastic constants, 6 runs (14 atoms, 16 k-points, 3 steps): 13 to 29 s each on 16 vCPUs, summing to 2.2 min.", "r²SCAN+rVV10 single point for the elastic constants, 12 runs (14 atoms): from 5 s (16 k-points) to 9 s (72 k-points) on 4 vCPUs (AMD EPYC), summing to 84 s.", "Together these used 63 vCPU-minutes."]}}